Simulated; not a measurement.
{"formula": "Ba2CuAu", "space_group": "Pmc2_1", "property": "electron–phonon coupling and superconductivity", "method": {"name": "Harmonic phonons and their coupling to the electrons by linear response in PBEsol, with spin–orbit coupling, and then the isotropic Eliashberg equations, with an assumed μ* of 0.13, the conventional value (arXiv:cond-mat/9604124), which we take at the phonons' root mean square energy", "program": "dft", "known_error": "In our tests on 11 heavy superconductors it gave 0.4 to 3.4 times the measured transition temperatures, and typically 0.8 times."}, "notes": ["The mesh of phonons stands for a supercell 13 Å wide. The electrons' smearing of 0.4 eV, with which the phonons were calculated, can hide a weak charge-density wave. For the sums over the Fermi surface, the phonons and their coupling were interpolated onto a much denser mesh.", "A transition temperature of zero means that none was found down to 0.1 K.", "It's in PBEsol since we don't run r²SCAN's linear response with spin–orbit coupling."], "caution": "Some of these results are doubtful; see the notes after them.", "structure": {"cell": {"a": 4.703, "b": 6.47, "c": 8.639}, "sites": [["Ba", "2a", 0, 0.1232, 0], ["Ba", "2b", 0.5, 0.3753, 0.3609], ["Cu", "2a", 0, 0.3445, 0.6512], ["Au", "2b", 0.5, 0.1472, 0.7117]], "relaxed_in": "r²SCAN", "starting_structure": "a calculated one from the Open Quantum Materials Database"}, "values": {"electron_phonon_coupling_lambda": 0.31, "lambda_by_the_element_that_moves": {"Ba": 0.17, "Cu": 0.05, "Au": 0.09}, "three_lowest_branches_share_of_lambda_percent": 20, "most_strongly_coupled_share_of_the_zone_that_gives_half_of_lambda_percent": 40, "superconducting_temperature_K": 0.0, "superconducting_temperature_at_other_mu_star_K": {"0.10": 0, "0.16": 0}, "superconducting_temperature_anisotropic_K": 0.0, "sommerfeld_coefficient_with_phonon_enhancement_mJ_per_K2_per_mol_of_formula_units": 7.6, "states_of_both_spins_at_fermi_level_per_eV_per_atom": 0.62, "plasma_energy_eV": 2.2, "root_mean_square_fermi_speed_1e6_m_per_s": 0.31, "coupling_weighted_logarithmic_mean_phonon_energy_meV": 7.3, "coupling_weighted_root_mean_square_phonon_energy_meV": 8.5, "lambda_times_mean_square_phonon_energy_meV2": 23, "phonon_energy_below_which_half_of_lambda_lies_meV": 7.6, "highest_phonon_energy_meV": 16}, "ground_state": {"method": "r²SCAN", "program": "dft", "energy_above_hull_meV_per_atom": 33, "magnetic_order": "none"}, "notes_on_the_results": {"notes": ["The values aren't for the structure given, but for the one to which it relaxes again in PBEsol without spin–orbit coupling, where its volume is 5.6% smaller.", "With an eighth of the points on the mesh for the Fermi surface, λ comes out within 1%. The full mesh's density of states is within 3% of the converged one. The phonons' own mesh wasn't refined. At q = (0, 0, 0.5), q = (0, 0.5, 0.5), q = (0.5, 0, 0.5) and q = (0.5, 0.5, 0.5) in the reciprocal axes of the cell that is given, where a distortion would double the primitive cell, the phonons are merely interpolated, so an instability there could be missed."]}, "run_times": {"this_property": ["PBEsol single point, 2 runs (8 atoms): 24 s (36 k-points) and 91 s (360 k-points) on 4 vCPUs (Intel Xeon).", "PBEsol relaxation (8 atoms, 144 k-points, 5 steps): 31 s on 4 vCPUs (Intel Xeon).", "PBEsol+SOC DFPT electron–phonon coupling with its ground state, Boltzmann resistivity and Eliashberg equations (8 atoms, 216 k-points, 8-point q-mesh, 4,096-point fine k- and q-mesh): 4.2 h on 60 vCPUs (Intel Xeon).", "Together these used 252 vCPU-hours."]}}